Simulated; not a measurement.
{"formula": "LiMgPaS4", "space_group": "Imma", "property": "Bader charges", "method": {"name": "r²SCAN, with Bader's analysis of the density", "program": "our DFT code", "known_error": "In our tests on over 100 crystals, our DFT code's and VASP's mean charges of an element differed by 0.01 e in the median, and by about 0.3 e at most, in perchlorates, where our DFT code's match a calculation with all the electrons."}, "notes": ["Sites are numbered by element in the order of the structure's list, and are given only where an element's atoms differ by 0.05 e or more.", "A Bader charge is not an oxidation state: in a salt it's usually smaller, and in an alloy it also counts how the atoms share the space.", "Our own script averages the atoms' charges, and gives any maximum of the density on a bond between two like atoms of a non-metal or metalloid to those atoms.", "The values leave out spin–orbit coupling.", "The remaining notes are on the crystal's structure and ground state.", "Few compounds of Pa have been made, so a missing competing phase is likelier than usual.", "The gap in r²SCAN is typically 20 to 30% too narrow, by our tests.", "With spin–orbit coupling a gap in r²SCAN is usually too narrow, so it needn't be nearer the real one than the gap without."], "structure": {"cell": {"a": 7.518, "b": 8.133, "c": 10.457}, "sites": [["Li", "4e", 0, 0.25, 0.6521], ["Mg", "4c", 0.25, 0.25, 0.25], ["Pa", "4a", 0, 0, 0], ["S", "8h", 0, 0.0288, 0.2464], ["S", "8i", 0.2332, 0.25, 0.9953]], "relaxed_in": "r²SCAN", "starting_structure": "a calculated one from the Alexandria database"}, "values": {"mean_charges_e": {"Li": 0.9, "Mg": 1.71, "Pa": 2.38, "S": -1.25}, "charges_of_unlike_sites_e": {"S1": -1.3, "S2": -1.2}, "mean_basin_volumes_Å3": {"Li": 4.0, "Mg": 5.8, "Pa": 18.6, "S": 32.8}}, "ground_state": {"method": "r²SCAN", "program": "our DFT code", "energy_above_hull_meV_per_atom": 15, "magnetic_order": "none"}, "run_times": {"this_property": ["Our DFT code, r²SCAN single point with Bader charges (14 atoms, 5×5×5 k-mesh): 64 s on 4 vCPUs (Intel Xeon)."]}}